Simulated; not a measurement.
{"formula": "LaZnGa2", "space_group": "Pnma", "property": "relaxed structure and formation energy", "method": {"name": "r²SCAN", "program": "dft", "known_error": "On alloys and other crystals with few anions or none in our tests, it missed measured formation enthalpies by 0.05 eV per atom and volumes by 1.5% on average. Its competing phases and elements may have used any of our builds. Put on one zero, their energies agreed within 0.13 meV per atom in nine of ten, but about one magnetic run in fifty ended in another state."}, "notes": ["A learned potential took the relaxation's first steps, and DFT finished it. No distortion of lower symmetry was looked for, except any that an order of spins or orbitals brings, so the crystal may be unstable against one.", "The hull is built from a list of measured and predicted phases of these elements, in the same method. Most of those were relaxed by a learned potential and then loosely by DFT, which in a few left the potential's cell as it was.", "The states at the Fermi level are averaged over about 0.1 eV.", "A label such as La1 counts that element's sites, in the structure's order.", "The formation energy is relative to double hcp La, hcp Zn and α-Ga.", "Our list of phases has no other structure of this formula, so none was compared."], "values": {"formation_energy_eV_per_atom": -0.638, "energy_above_hull_meV_per_atom": 39, "cohesive_energy_eV_per_atom": 3.41, "band_gap_eV": 0.0, "states_at_fermi_level_per_eV_per_atom": 0.37, "unenhanced_sommerfeld_coefficient_mJ_per_K2_per_mol_of_atoms": 0.87, "density_g_per_cm3": 6.7, "volume_Å3_per_atom": 21.29, "magnetic_order": "none", "dimensions_of_bonding": 3, "is_polar": false, "nearest_neighbours_Å": {"Ga–Ga": 2.45, "Zn–Ga": 2.56, "La–Ga": 3.14}, "neighbours": {"La1": "9 Ga at 3.14 to 3.37 Å and 5 Zn at 3.29 to 3.69 Å", "La2": "10 Ga at 3.17 to 3.44 Å and 4 Zn (1 at 3.31, 2 at 3.37 and 1 at 3.58 Å)", "Zn1": "4 Ga (1 at 2.56, 2 at 2.57 and 1 at 2.63 Å), 2 Zn at 2.88 Å and 4 La (1 at 3.29, 2 at 3.37 and 1 at 3.58 Å) [2 more Zn at 3.35 Å]", "Zn2": "5 Ga (1 at 2.60, 2 at 2.65 and 2 at 2.67 Å), 5 La at 3.31 to 3.69 Å and 2 Zn at 3.35 Å", "Ga1": "3 Ga (2 at 2.45 and 1 at 2.49 Å) and 6 La at 3.32 to 3.37 Å", "Ga2": "2 Ga at 2.49 and 2.50 Å, 3 Zn (1 at 2.56 and 2 at 2.67 Å) and 4 La (2 at 3.20 and 2 at 3.40 Å)", "Ga3": "2 Ga at 2.50 and 2.53 Å, 2 Zn at 2.65 Å and 5 La (2 at 3.14, 1 at 3.17 and 2 at 3.44 Å)", "Ga4": "1 Ga at 2.53 Å, 4 Zn (2 at 2.57, 1 at 2.60 and 1 at 2.63 Å) and 4 La (2 at 3.22 and 2 at 3.37 Å)"}, "lowest_mixture_of_other_formulas": [{"formula": "LaZn2Ga2", "space_group": "I4/mmm", "share_of_atoms": 0.625, "formation_energy_eV_per_atom": -0.59, "structure_is_from": "Alexandria"}, {"formula": "LaGa2", "space_group": "P6/mmm", "share_of_atoms": 0.375, "formation_energy_eV_per_atom": -0.819, "structure_is_from": "the Materials Project"}], "energy_above_that_mixture_meV_per_atom": 39}, "structure": {"cell": {"a": 14.346, "b": 4.278, "c": 11.102}, "sites": [["La", "4c", 0.048, 0.25, 0.2447], ["La", "4c", 0.2966, 0.25, 0.023], ["Zn", "4c", 0.0541, 0.25, 0.9488], ["Zn", "4c", 0.2955, 0.25, 0.3215], ["Ga", "4c", 0.0262, 0.25, 0.5423], ["Ga", "4c", 0.1172, 0.25, 0.7331], ["Ga", "4c", 0.2916, 0.25, 0.7378], ["Ga", "4c", 0.3711, 0.25, 0.5343]], "relaxed_in": "r²SCAN", "before_relaxation": {"source": "a calculated one from the Alexandria database", "space_group": "Pnma", "cell": {"a": 14.341, "b": 4.329, "c": 11.148}, "sites": [["La", "4c", 0.0457, 0.25, 0.2443], ["La", "4c", 0.2959, 0.25, 0.0271], ["Zn", "4c", 0.0555, 0.25, 0.9492], ["Zn", "4c", 0.2921, 0.25, 0.3243], ["Ga", "4c", 0.0307, 0.25, 0.5381], ["Ga", "4c", 0.1186, 0.25, 0.7333], ["Ga", "4c", 0.2955, 0.25, 0.7416], ["Ga", "4c", 0.3709, 0.25, 0.5358]]}}, "notes_on_the_results": {"notes": ["No lower state came from starting with parallel or opposed spins."]}, "run_times": {"relaxation_and_ground_state": ["The learned potential PET-MAD, first guess at the structure, which DFT may not use (32 atoms): 20 s on 4 vCPUs (AMD EPYC).", "r²SCAN single point (32 atoms, 12 k-points, spin-polarised): 58 s on 4 vCPUs (Intel Xeon).", "r²SCAN single point, 11 runs: from 22 s (32 atoms, 72 k-points, light settings) to 71 s (32 atoms, 60 k-points, spin-polarised, light settings) on 16 vCPUs (Intel Xeon), summing to 8.5 min.", "r²SCAN relaxation (32 atoms, 56 k-points, 6 steps): 45 s on 16 vCPUs (Intel Xeon).", "r²SCAN single point with band energies (32 atoms, 72 k-points, bands at 85 k-points): 1.7 min on 16 vCPUs (AMD EPYC).", "Together these used 3.0 vCPU-hours."]}}